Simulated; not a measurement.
{"formula": "K4Np3PuS8", "space_group": "R-3m", "property": "refractive index and optical absorption", "method": {"name": "r²SCAN+rVV10 by independent particles, moved to HSE06's gap, without excitons, local fields, phonons or spin–orbit coupling", "program": "dft", "known_error": "We have no test on magnets, and in our tests on 54 other crystals with direct gaps over 1.2 eV, it missed the refractive index measured below the gap by 3% on average."}, "notes": ["Spin–orbit coupling, which is left out, splits a partly filled f shell, and may change the gap and this spectrum markedly.", "The onsets share the error of HSE06's gap. We have no test on such magnets, and in our tests on four magnetic dioxides of actinides HSE06 missed the measured gap by 0.3 eV on average.", "Coordinates of k are in the reciprocal axes of the conventional cell.", "The remaining notes are on the crystal's structure and ground state.", "A partly filled 5f shell has several states in r²SCAN, and a calculation can end in one that is up to 0.1 eV per atom above the lowest, with another gap and another ranking of the magnetic orders.", "The ground state's moments on neptunium and plutonium are the spins alone, without the orbital moments that spin–orbit coupling brings. The real moments on neptunium and plutonium, and their order, may be quite different, or they may vanish.", "r²SCAN puts the filled 5f levels of neptunium and plutonium too high and the empty ones too low, so the real gap may be much wider than r²SCAN's.", "r²SCAN+rVV10 can choose the wrong magnetic order, or give one to a crystal that really has none."], "caution": "Some of these results are doubtful; see the notes after them.", "values": {"refractive_index_at_long_wavelengths": 2.45, "electronic_permittivity": 6.0, "refractive_index_at_589_nm": 2.41, "refractive_index_at_589_nm_by_polarisation": {"across c": 2.53, "along c": 2.25}, "birefringence_at_long_wavelengths": 0.505, "birefringence_at_589_nm": 0.341, "abbe_number": null, "onset_of_direct_absorption_at_1_per_μm_eV": 1.44, "onset_above_band_gap_eV": 0.04, "onset_of_direct_absorption_at_10_per_μm_eV": 1.76, "direct_absorption_at_589_nm_per_μm": 17, "efficiency_of_an_ideal_solar_cell_0.5_μm_thick_by_direct_absorption_percent": 31.5}, "structure": {"cell": {"a": 8.288, "c": 21.755}, "sites": [["K", "3a", 0, 0, 0], ["K", "9e", 0.5, 0, 0], ["Np", "9d", 0.5, 0, 0.5], ["Pu", "3b", 0, 0, 0.5], ["S", "6c", 0, 0, 0.2363], ["S", "18h", 0.1667, 0.8333, 0.0976]], "relaxed_in": "r²SCAN+rVV10", "starting_structure": "a calculated one from the Alexandria database"}, "ground_state": {"method": "r²SCAN+rVV10", "program": "dft", "energy_above_hull_meV_per_atom": 0, "magnetic_order": "ferromagnetic", "kind_of_order_is_decided_in_this_method": false}, "notes_on_the_results": {"notes": ["Every transition is moved up by 0.92 eV, which makes the least direct gap 1.40 eV, as in HSE06. That is also its band gap. The calculated cell is nearly 4 copies of a smaller one, whose bands it folds together, so the least direct gap here may be an indirect gap of that smaller cell.", "The transition across r²SCAN+rVV10's least direct gap, at the zone-boundary point k = (0, 0.5, 1) in this cell's folded zone, is forbidden or nearly so: its Kane energy 2|p|²/m is under 0.01 eV. No transition at that point up to 3.0 eV higher has a mean Kane energy of 1 eV.", "Some polarisation reaches 1 per μm at 1.42 eV, and at 1.83 eV all of them do, a spread of 0.41 eV. By axis, it is first reached at 1.44 eV across c and 1.82 eV along c.", "Up to 8 eV, the mean ε₂, smoothed by 0.1 eV, has peaks of 4.6 at 2.0 eV and 5.1 at 6.5 eV.", "Light of 589 nm lies above the direct gap, so the index there is the real part of a complex one, which we haven't tested and which can change fast with the wavelength. The mean index doesn't rise from 656 nm to 486, where it is 2.91 and 2.08, so it has no Abbe number.", "Sunlight (AM1.5G) offers 32.8 mA/cm² above the band gap of 1.40 eV, of which a film 500 nm thick on a mirror, with no reflection at its front, absorbs 31.0. With only the radiative loss of a perfect absorber with that gap, a film's efficiency would be 31.5%. That is as uncertain as the absorption near the edge.", "The shift exceeds the gap that it corrects, so the strength of the absorption near the edge is uncertain. Where that absorption is strong, the index is uncertain too, even at long wavelengths. In a magnet one shift for all transitions is crude, and those within an ion's own shell, which colour many such crystals, are missing. Its magnetic order, with its orbitals, has less symmetry than the given structure, and so adds to any difference between polarisations. Domains, or warmth, would average that part out. With Np and Pu, spin–orbit coupling could lower the edge by anything from almost nothing to about 1.2 eV, and no value from this spectrum is corrected for that. If p, d or f levels of Np and Pu form a band edge, spin–orbit coupling mixes them, which can brighten a weak or forbidden transition, though not one that parity forbids, and can shrink the spread between polarisations. r²SCAN+rVV10 misplaces the f levels of Np and Pu, so the transitions from or to them are unreliable.", "The order of its spins splits polarisations that the given structure makes alike, so the spread of the onsets is unsure, and the birefringence may owe something to that order.", "The remaining notes are on the crystal's structure and ground state.", "The magnetic order is undecided, since an order that lay near or below parallel spins in rougher runs has no final run on this structure."]}, "run_times": {"this_property": ["HSE06 single point with band energies, 2 runs (16 atoms, 16 k-points, bands at 5 k-points, spin-polarised): 12 to 20 min each on 16 vCPUs (Intel Xeon).", "PBEsol+U single point, 2 runs (16 atoms, 6 k-points, spin-polarised): 27 s to 3.7 min each on 4 vCPUs (Intel Xeon).", "PBEsol+U search for the lowest filling of the orbitals (16 atoms, 6 k-points, spin-polarised, light settings): 4.3 min on 4 vCPUs (Intel Xeon).", "r²SCAN+rVV10 single point with independent-particle optics, with its SCF unconverged, 4 runs (16 atoms, 8×8×8 k-mesh, spin-polarised): from 15 min (1 k-point for the optics, 69 empty bands) to 42 min (126 empty bands) on 16 vCPUs (Intel Xeon), summing to 1.8 h.", "r²SCAN+rVV10 single point with independent-particle optics, 2 runs (16 atoms, 8×8×8 k-mesh, spin-polarised): 28 min (1 k-point for the optics, 69 empty bands) and 1.7 h (126 empty bands, k·p interpolation between the k-points) on 32 vCPUs (Intel Xeon).", "Together these used 109 vCPU-hours."]}}